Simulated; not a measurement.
{"formula": "Rb2PdVS4", "space_group": "Fddd", "property": "electric field gradients and quadrupole couplings", "method": {"name": "r²SCAN+rVV10", "program": "dft", "known_error": "In our tests on 74 crystals, none a known magnet or with a U, 83 quadrupole couplings lay typically 10% from the measured ones, but small ones can be far off, and in four salts with nearly degenerate d orbitals Fe's Mössbauer splittings were mostly 1.6 to 3 times too large."}, "notes": ["The gradients are for atoms at rest. Vzz is the tensor's principal value of largest size. A coupling is the size of eQVzz/h, for the isotope's tabulated quadrupole moment Q (Stone, IAEA, INDC(NDS)-0833, 2021)."], "caution": "Some of these results are doubtful; see the notes after them.", "structure": {"origin_choice": 2, "cell": {"a": 5.606, "b": 13.246, "c": 22.542}, "sites": [["Rb", "16g", 0.125, 0.125, 0.3009], ["Pd", "8a", 0.125, 0.125, 0.125], ["V", "8b", 0.125, 0.125, 0.625], ["S", "32h", 0.0974, 0.2754, 0.8214]], "relaxed_in": "r²SCAN+rVV10", "starting_structure": "a calculated one from the Alexandria database"}, "values": {"sites": {"Rb": {"Vzz_1e21_V_per_m2": 3.74, "asymmetry": 0.77, "isotope": "87Rb", "quadrupole_coupling_size_MHz": 12.1, "highest_NQR_line_MHz": 6.6}, "Pd": {"Vzz_1e21_V_per_m2": null}, "V": {"Vzz_1e21_V_per_m2": 2.26, "asymmetry": 0.77, "Vzz_axis": "at 60° to its shortest bond (to S)", "isotope": "51V", "quadrupole_coupling_size_MHz": 2.85, "highest_NQR_line_MHz": 0.571}, "S": {"Vzz_1e21_V_per_m2": 7.34, "asymmetry": 0.43, "isotope": "33S", "quadrupole_coupling_size_MHz": 12.3, "highest_NQR_line_MHz": 6.34}}}, "ground_state": {"method": "r²SCAN+rVV10", "program": "dft", "energy_above_hull_meV_per_atom": 69, "magnetic_order": "antiferromagnetic"}, "notes_on_the_results": {"notes": ["In 10²¹ V/m², Vzz comes out as +7.3 (asymmetry 0.84) at Pd. That isn't given as a value, since it's what is left of large parts that cancel, on which our codes have disagreed.", "By Löwdin's projections, V's d orbitals hold 3.81 electrons, and dxy + dx²−y² − (dxz + dyz)/2 − dz² is +0.06, with z along the axis of Vzz. These counts move charge from anions to cations, so they compare only between sites with like neighbours, and to about 0.03 electron. A positive imbalance makes Vzz more positive, but uneven p orbitals, which aren't counted, often outweigh it.", "At Rb and S, a coarser mesh of k-points may change the gradient by up to a quarter, or by 0.04 × 10²¹ V/m² where it is small.", "The gradients are those of the magnetic state, whose order, uneven filling of the orbitals or slight distortion can give a site a gradient or an asymmetry that the structure's symmetry forbids. Where it makes a site's atoms differ, the largest is given. Vzz runs from +6.49 to +7.34 at S. An NQR line leaves out the hyperfine field of that order, which would split it.", "Where the asymmetry is near 1, Vzz's sign and axis say little.", "The remaining notes are on the crystal's structure and ground state.", "Only some starts reach its moments, and DFT often gives such a metal moments that the real one lacks, so this one's may not be real.", "In its magnetic order, a distortion strains the crystal by up to 0.5% and shifts atoms by up to 0.04 Å, which is averaged out in the structure that is given."]}, "run_times": {"this_property": ["r²SCAN+rVV10 single point with electric field gradients, 2 runs (32 atoms, spin-polarised): 71 s (128 k-points) and 2.8 min (72 k-points) on 16 vCPUs.", "r²SCAN+rVV10 single point (32 atoms, 180 k-points, spin-polarised): 6.4 min on 16 vCPUs (Intel Xeon).", "Together these used 2.8 vCPU-hours."]}}